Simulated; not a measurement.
{"material": "P2₁/c Pt₅Se₄(001) on Pm-3m SrTl(110)", "family": "joints between two conductors", "design": {"substrate": "SrTl", "film": "Pt5Se4", "fit": 1}, "method": "One abrupt interface between two stoichiometric slabs in vacuum, at 0 K, with the film strained to the substrate. Indices are on the axes of each space group's standard setting. Each crystal was relaxed beforehand in r²SCAN+rVV10 in VASP. The learned potential PET-MAD ranked its faces and endings, and with D3 chose the arrangement, and but for magnetic metals and some other magnets set the film's thinning and inner displacements and each slab's far face, which DFT holds as they are. r²SCAN+rVV10 in our DFT code (PAW, 480 eV, dipole correction) relaxed up to 6 Å on each side of the interface, and the same atoms of each slab alone, for up to three pairs of endings. The values are those of the pair with the highest work of separation less the cost of its two cuts, which is the potential's less what the bare slabs gain in DFT.", "check_against_measurements": {"summary": "The works were compared with published values for 30 pairs. The 6 pairs of solid elements, whose values rest on estimated surface energies, were 0.27 J/m² off (root mean square), but the 24 of a metal on a carbide, nitride or boride, mostly measured as liquid drops and then raised by 28% (the median by which the solid metals' calculated surface energies exceed their liquids' measured surface tensions), were 1.3 J/m² too high on average, and their differences hardly beat predicting none (1.15 against 1.26 J/m²). The work functions of 41 faces, nearly all of elements, were 0.31 eV off, and 0.11 eV too low on average. Works between other compounds, and the distance, are unchecked. About a fifth of the library was added after this comparison: most of its magnets, ordered alloys and semimetals, every crystal of over 24 atoms, and those with Pr, Nd or a noble gas.", "properties": {"work of separation": {"bar": "missed, with an error in a change of 1.18 J/m², against a bar of 0.45 and 1.44 for predicting no change", "least_change_taken_as_resolved": "1.45 J/m²"}, "contact potential": {"bar": "missed, with an error in a change of 0.41 eV, against a bar of 0.30 and 0.82 for predicting no change", "least_change_taken_as_resolved": "0.45 eV"}}}, "warnings": ["Nothing tests how far the two crystals would react in time, or whether this interface could be grown. Other faces, endings or oxygen contents can give very different values."], "substrate": {"formula": "SrTl", "space_group": "Pm-3m", "lattice_lengths_A": [4.033, 4.033, 4.033], "face": "(110)", "cells_in_the_ending": 1, "outer_planes_before_relaxing": "SrTl, SrTl at 2.9 Å", "on_the_relaxed_bare_face": "each element's outermost atom lies at a depth of 0.0 Å for Sr and 0.2 Å for Tl", "bare_work_function_eV": 3.21}, "film": {"formula": "Pt5Se4", "space_group": "P2_1/c", "lattice_lengths_A": [6.603, 4.636, 11.174], "face": "(001)", "cells_in_the_ending": 1, "outer_planes_before_relaxing": "Pt, Se₂ at 0.3 Å, Pt₃ at 1.9 Å", "on_the_relaxed_bare_face": "each element's outermost atom lies at a depth of 0.0 Å for Se and 0.0 Å for Pt", "note": "The lattice lengths are the unstrained crystal's, and the bare levels the strained film's.", "bare_work_function_eV": 5.39}, "fit": "3 cells of Pt₅Se₄(001) on 4 of SrTl(110), with [1-10] along [001], in 92.0 Å² and 121 atoms; the film is strained by +0.4% and −0.2% in the plane and −0.1% along its normal", "values": {"work_of_separation_J_per_m2": 1.66, "shortest_distance_across_A": 2.79, "contact_potential_eV": 2.19}, "standard_errors": {}, "definitions": {"work_of_separation_J_per_m2": "The energy to part the interface into two relaxed slabs, with the film still strained.", "shortest_distance_across_A": "The shortest distance between an atom of the substrate and one of the film.", "contact_potential_eV": "The film's work function less the substrate's, on the bare faces that join."}, "search": ["the learned potential PET-MAD, with D3's dispersion, relaxed 32 placings, and has a work of separation of 1.78 J/m² for this one", "SrTl ends, before relaxing and in one cell of its face, in SrTl, SrTl at 2.9 Å", "Pt₅Se₄ ends, before relaxing and in one cell of its face, in Pt, Se₂ at 0.3 Å, Pt₃ at 1.9 Å"], "other_endings": [], "bonding": "shortest distance across 2.79 Å (Pt–Tl, the film's atom first); contacts within 1.17 times their covalent radii and 0.7 Å of both atoms' shortest: Pt–Tl 2.2 per nm² at 2.79–2.96 Å, Se–Sr 9.8 per nm² at 2.85–3.32 Å, Pt–Sr 3.3 per nm² at 2.87–3.49 Å, Se–Tl 1.1 per nm² at 3.06 Å", "structure": {"cell_A": [[8.066, 0.0, 0.0], [0.0, 11.407, 0.0], [0.0, 0.0, 43.2]], "symbols": "Sr Tl Sr Tl Sr Tl Sr Tl Sr Tl Sr Tl Sr Tl Sr Tl Sr Tl Sr Tl Sr Tl Sr Tl Sr Tl Sr Tl Sr Tl Sr Tl Sr Tl Sr Tl Sr Tl Sr Tl Pt Se Se Pt Pt Pt Se Se Pt Pt Se Se Pt Pt Pt Se Se Pt Pt Se Se Pt Pt Pt Se Se Pt Pt Se Se Pt Pt Pt Se Se Pt Pt Se Se Pt Pt Pt Se Se Pt Pt Se Se Pt Pt Pt Se Se Pt Pt Se Se Pt Pt Pt Se Se Pt Pt Se Se Pt Pt Pt Se Se Pt Pt Se Se Pt Pt Pt Se Se Pt", "substrate_atoms": 40, "positions_from_the_learned_potential_A": [[8.06, 0.01, 7.44], [2.01, 2.87, 7.65], [8.06, 2.85, 10.43], [2.02, 0.0, 10.26], [0.0, 0.0, 13.24], [2.02, 2.85, 13.24], [8.05, 2.95, 16.14], [1.78, 0.02, 16.36], [0.16, 0.11, 19.52], [2.3, 3.06, 18.87], [8.06, 5.71, 7.44], [2.01, 8.57, 7.65], [8.06, 8.56, 10.43], [2.02, 5.71, 10.26], [0.0, 5.7, 13.24], [2.02, 8.56, 13.24], [8.06, 8.41, 15.8], [2.32, 5.74, 16.2], [0.02, 5.76, 18.82], [1.59, 8.75, 18.46], [4.03, 0.01, 7.44], [6.05, 2.87, 7.65], [4.03, 2.85, 10.43], [6.05, 0.0, 10.26], [4.03, 0.0, 13.24], [6.05, 2.85, 13.24], [4.09, 2.7, 16.12], [6.33, 11.4, 16.39], [3.98, 11.02, 19.3], [5.79, 3.07, 19.19], [4.03, 5.71, 7.44], [6.05, 8.57, 7.65], [4.03, 8.56, 10.43], [6.05, 5.71, 10.26], [4.03, 5.7, 13.24], [6.05, 8.56, 13.24], [4.03, 8.74, 16.03], [5.72, 5.75, 16.25], [3.83, 6.62, 19.54], [6.42, 8.71, 18.55], [0.05, 6.49, 35.76], [2.46, 6.5, 35.76], [0.31, 10.29, 35.66], [2.73, 8.34, 34.08], [0.07, 8.45, 34.04], [5.45, 8.39, 34.11], [7.88, 6.48, 32.53], [5.73, 10.28, 32.53], [0.08, 10.32, 32.21], [1.43, 6.51, 30.52], [4.93, 8.03, 30.22], [0.62, 8.78, 30.14], [3.22, 7.12, 28.65], [7.71, 5.84, 28.63], [6.82, 8.36, 28.61], [1.36, 6.7, 27.11], [7.8, 11.25, 27.05], [0.54, 8.97, 26.74], [1.87, 5.2, 25.07], [6.98, 8.99, 24.73], [2.14, 9.02, 24.64], [7.3, 10.88, 23.19], [1.89, 7.09, 23.16], [7.3, 7.16, 23.13], [1.62, 5.22, 21.55], [7.6, 8.99, 21.4], [1.95, 9.01, 21.2], [2.74, 10.3, 35.76], [5.15, 10.31, 35.76], [3.0, 2.68, 35.66], [5.42, 0.73, 34.08], [2.76, 0.85, 34.04], [0.08, 0.78, 34.11], [2.5, 10.28, 32.53], [0.36, 2.68, 32.53], [2.77, 2.71, 32.21], [4.12, 10.31, 30.52], [7.62, 0.43, 30.22], [3.31, 1.18, 30.14], [5.91, 10.92, 28.65], [2.33, 9.64, 28.63], [1.44, 0.76, 28.61], [4.05, 10.51, 27.11], [2.42, 3.65, 27.05], [3.23, 1.37, 26.74], [4.56, 8.98, 25.05], [1.64, 1.39, 24.69], [4.87, 1.33, 24.76], [1.91, 3.32, 23.17], [4.6, 10.87, 23.18], [1.95, 10.93, 23.08], [4.36, 8.98, 21.59], [2.33, 1.42, 21.4], [4.76, 1.49, 21.38], [5.43, 2.69, 35.76], [7.84, 2.7, 35.76], [5.69, 6.48, 35.66], [0.04, 4.54, 34.08], [5.44, 4.65, 34.04], [2.77, 4.59, 34.11], [5.19, 2.67, 32.53], [3.04, 6.48, 32.53], [5.46, 6.52, 32.21], [6.81, 2.71, 30.52], [2.24, 4.23, 30.22], [6.0, 4.98, 30.14], [0.53, 3.32, 28.65], [5.02, 2.04, 28.63], [4.13, 4.56, 28.61], [6.73, 2.9, 27.11], [5.11, 7.45, 27.05], [5.92, 5.17, 26.74], [7.3, 1.34, 25.12], [4.27, 5.23, 24.79], [7.53, 5.29, 24.73], [4.56, 7.08, 23.18], [7.3, 3.3, 23.36], [4.63, 3.29, 23.33], [7.12, 1.49, 21.79], [4.89, 5.03, 21.64], [7.26, 5.15, 21.45]], "relaxed_positions_A": [[8.06, 0.01, 7.44], [2.01, 2.87, 7.65], [8.06, 2.85, 10.43], [2.02, 0.0, 10.26], [0.0, 0.0, 13.24], [2.02, 2.85, 13.24], [8.05, 2.89, 16.19], [1.93, 0.06, 16.35], [0.11, 0.18, 19.45], [2.35, 3.04, 18.85], [8.06, 5.71, 7.44], [2.01, 8.57, 7.65], [8.06, 8.56, 10.43], [2.02, 5.71, 10.26], [0.0, 5.7, 13.24], [2.02, 8.56, 13.24], [8.06, 8.53, 15.83], [2.18, 5.74, 16.15], [0.0, 5.72, 18.82], [1.57, 8.72, 18.53], [4.03, 0.01, 7.44], [6.05, 2.87, 7.65], [4.03, 2.85, 10.43], [6.05, 0.0, 10.26], [4.03, 0.0, 13.24], [6.05, 2.85, 13.24], [4.09, 2.79, 16.1], [6.18, 11.43, 16.41], [3.97, 11.02, 19.25], [5.73, 3.0, 19.11], [4.03, 5.71, 7.44], [6.05, 8.57, 7.65], [4.03, 8.56, 10.43], [6.05, 5.71, 10.26], [4.03, 5.7, 13.24], [6.05, 8.56, 13.24], [4.02, 8.66, 16.06], [5.87, 5.75, 16.16], [3.82, 6.55, 19.51], [6.38, 8.68, 18.59], [0.08, 6.51, 35.83], [2.49, 6.52, 35.83], [0.34, 10.3, 35.73], [2.76, 8.35, 34.15], [0.09, 8.47, 34.11], [5.48, 8.4, 34.18], [7.91, 6.49, 32.6], [5.76, 10.3, 32.6], [0.11, 10.33, 32.28], [1.46, 6.53, 30.59], [4.96, 8.05, 30.29], [0.64, 8.8, 30.21], [3.25, 7.14, 28.72], [7.73, 5.86, 28.7], [6.84, 8.38, 28.68], [1.38, 6.72, 27.18], [7.82, 11.27, 27.12], [0.56, 8.99, 26.81], [1.9, 5.2, 25.1], [7.02, 8.98, 24.77], [2.16, 9.03, 24.73], [7.29, 10.89, 23.23], [1.89, 7.12, 23.22], [7.3, 7.14, 23.16], [1.64, 5.24, 21.61], [7.59, 8.99, 21.43], [1.95, 9.01, 21.28], [2.76, 10.31, 35.83], [5.17, 10.32, 35.83], [3.03, 2.7, 35.73], [5.44, 0.75, 34.15], [2.78, 0.86, 34.11], [0.1, 0.8, 34.18], [2.53, 10.29, 32.6], [0.38, 2.69, 32.6], [2.79, 2.73, 32.28], [4.15, 10.33, 30.59], [7.65, 0.44, 30.29], [3.33, 1.19, 30.21], [5.93, 10.94, 28.72], [2.36, 9.66, 28.7], [1.47, 0.77, 28.68], [4.07, 10.52, 27.18], [2.44, 3.66, 27.12], [3.25, 1.38, 26.81], [4.59, 8.98, 25.09], [1.66, 1.39, 24.74], [4.87, 1.34, 24.83], [1.9, 3.32, 23.2], [4.61, 10.89, 23.24], [1.95, 10.9, 23.14], [4.38, 9.01, 21.64], [2.26, 1.41, 21.43], [4.69, 1.46, 21.42], [5.45, 2.71, 35.83], [7.86, 2.72, 35.83], [5.71, 6.5, 35.73], [0.07, 4.55, 34.15], [5.47, 4.66, 34.11], [2.79, 4.6, 34.18], [5.22, 2.69, 32.6], [3.07, 6.5, 32.6], [5.48, 6.53, 32.28], [6.83, 2.72, 30.59], [2.27, 4.24, 30.29], [6.02, 4.99, 30.21], [0.56, 3.33, 28.72], [5.05, 2.05, 28.7], [4.15, 4.57, 28.68], [6.76, 2.92, 27.18], [5.13, 7.47, 27.12], [5.94, 5.18, 26.81], [7.31, 1.35, 25.15], [4.32, 5.2, 24.83], [7.54, 5.28, 24.8], [4.57, 7.07, 23.22], [7.3, 3.31, 23.4], [4.64, 3.26, 23.35], [7.08, 1.5, 21.81], [4.9, 5.02, 21.65], [7.27, 5.15, 21.51]], "largest_force_eV_per_A": 0.034}, "run_times": ["structure search with the learned potential PET-MAD and D3 (121 atoms): 260 s on 16 vCPUs (AMD EPYC).", "r²SCAN+rVV10 relaxation of a slab in our DFT code, 3 runs (40 to 121 atoms): 41 to 252 s each on 16 vCPUs (AMD EPYC).", "r²SCAN+rVV10 single point of a slab in our DFT code, 3 runs (40 to 121 atoms): 47 to 332 s each on 16 vCPUs (AMD EPYC, Intel Xeon)."]}